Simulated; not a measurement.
{"formula": "Mg2InPN4", "space_group": "Pmn2_1", "property": "point defect", "of": {"defect": "interstitial In"}, "method": {"name": "HSE06 supercell at one k-point, with the atoms held where r²SCAN left them after a search in PBEsol, and corrected for its size", "program": "VASP 6.6.1, with our DFT code for the band gap and the permittivities, and pydefect 0.10.1 for the correction"}, "notes": ["Charges from +3 to +1 were calculated, in a supercell of 64 atoms whose images lie 10.0 Å apart. There, at one mean-value k-point, away from Γ, VASP relaxed eight defect structures with PBEsol, and then, with r²SCAN, the best at each charge that the defect held. A relaxation stops, often at its first step in the second functional, once it is predicted to gain under 4 meV more in the first or 8 meV in the second, and that gain is counted. One that runs out of steps may have up to 50 meV left. The size correction (after Kumagai and Oba) uses a static permittivity of 7.8 to 9.9 by axis.", "Only its likeliest places were calculated, so a lower one may have been missed. Only the nearest neighbours are listed, so longer bonds may be left out.", "The remaining notes are on the crystal's structure and ground state.", "The gap in r²SCAN is typically 20 to 30% too narrow, by our tests."], "caution": "Some of these results are doubtful; see the notes after them.", "values": {"host_band_gap_eV": 3.22, "stable_charges": null, "transition_levels": [{"charges": "+3/+1", "above_valence_band_eV": 1.64, "below_conduction_band_eV": 1.57}, {"charges": "+1/0", "above_valence_band_eV": null, "below_conduction_band_eV": null}]}, "structure": {"cell": {"a": 6.433, "b": 5.662, "c": 5.23}, "sites": [["Mg", "4b", 0.2472, 0.169, 0], ["In", "2a", 0, 0.3522, 0.4981], ["P", "2a", 0, 0.676, 0.9925], ["N", "2a", 0, 0.3938, 0.0828], ["N", "2a", 0, 0.6898, 0.6775], ["N", "4b", 0.2078, 0.8188, 0.1046]], "relaxed_in": "r²SCAN", "starting_structure": "a calculated one from the Alexandria database"}, "ground_state": {"method": "r²SCAN", "program": "our DFT code", "energy_above_hull_meV_per_atom": 8, "magnetic_order": "none"}, "notes_on_the_results": {"notes": ["VASP then ran HSE06 on three of the defect's structures and on the perfect cell, with the atoms held. Those are the states that were stable in r²SCAN or might become so, and the hybrid hasn't tested any other charge. The valence-band top is the perfect cell's highest level, moved by r²SCAN's step from its k-point to the true top, and the gap of 3.2 eV is HSE06's by our DFT code.", "The study in r²SCAN has these doubts. No charge more negative than +1 was calculated. The defect may rearrange again to take more carriers, so which of those are stable isn't known. The hybrid ran only on its structures, so a level beside a charge of 0 isn't settled here either.", "As the Fermi level rises through the gap, the defect's charge seems to go from +3 to +1, then 0. (+3/+1) lies 1.64 eV above the valence-band top and 1.57 eV below the conduction-band bottom. It takes more than one electron at once (negative U), and there the charge +2 lies 0.32 eV higher. (+1/0) is shallow: no supercell had that charge, and a hydrogen-like model with a calculated band mass of 0.3 free-electron masses binds it by roughly 0.049 eV. No negative state was found to be stable in the gap.", "Counting from the valence-band top, the study from r²SCAN's energies, in the same gap, has (+3/+1) at 1.66 eV; (+1/0) shallow, about 0.049 eV from the conduction-band bottom by a hydrogen-like model. Not all of that study's levels are settled.", "At a charge of +3, it has 6 N at 2.18 to 2.57 Å, 2 Mg at 2.61 Å and 1 P at 2.63 Å, and 2 Mg atoms have moved 0.9 Å away from it. At a charge of +1, it has 3 N at 2.03 to 2.44 Å, and one N atom has moved 1.2 Å off its site.", "No run was made at a charge of 0, so a deeper state there isn't ruled out. No run was made at a negative charge, since the search stops where PBEsol shows no level of the defect's own for more electrons, so such a state isn't ruled out. No search was made for a distortion that traps its electron on the host's atoms, and one so light is taken to stay free.", "HSE06 often makes so wide a gap too narrow, by a few tenths of an eV or, in the widest, by over 2 eV, so levels may lie further from one edge or both than is given, and one just inside the true gap may be missed."], "on_the_method": {"known_error": "This sort of defect wasn't checked systematically, but donors' levels deeper than 0.1 eV were 0.3 eV from measured ones on average, and anion vacancies' 0.5 eV."}}, "run_times": {"this_property": ["Our DFT code, r²SCAN single point (16 atoms, 48 k-points): 7 s on 4 vCPUs (Intel Xeon 6975P-C).", "Our DFT code, HSE06 single point with band energies (16 atoms, 54 k-points, bands at 2 k-points): 54 s on 16 vCPUs (AMD EPYC).", "Our DFT code, r²SCAN single point with band energies (16 atoms, 108 k-points, bands at 4 k-points): 18 s on 4 vCPUs (AMD EPYC).", "Our DFT code, r²SCAN DFPT Γ-point phonons, permittivity and Born charges with their ground state (16 atoms, 96 k-points, further k-points of its own for the field's response): 52 s on 16 vCPUs (AMD EPYC).", "pydefect, finite-size charge corrections, 14 runs: 2 to 3 s each on 4 vCPUs (AMD EPYC), summing to 32 s.", "Its runs, timed or not, include those on the perfect crystal, and the semilocal search for the defect's structures."]}}